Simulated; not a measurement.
{"film": "amorphous In–Ga–Zn oxide (In:Ga:Zn = 2:3:1)", "defect": "an oxygen vacancy", "method": "Plane-wave PAW DFT in VASP 6.6.1, with the potentials In_d, Ga_d_GW, Zn, O and H, at 450 eV, in a periodic amorphous cell of about 72 metal atoms, made self-consistent at the one k-point (¼, ¼, ¼). Each run begins with a rough one in PBEsol, which in a charged cell gives a BRMIX warning, as it starts from neutral atoms. Every run is a single point at a structure that r²SCAN relaxed in our DFT code, in a cell that a learned potential had quenched. A defect's structure is a minimum from a search about one site. It needn't be the lowest there, nor its charge the stable one. The cell has one defect for about 100 O, and a uniform background cancels any charge. Its O are matched to the perfect film's by the least movement, which also names any vacant site, and a distance from the defect is from the nearest of that site and its H. The O K edge is the absorption of X-rays by one O's 1s electron, in the dipole approximation, as the mean of three polarisations. The cell is made self-consistent, without spin, with a whole 1s electron or half of one taken from that O and from the cell, in the meta-GGA r²SCAN or LAK. With that density held, the empty levels are found at four special k-points. A line's energy is its level, plus the cost in total energy of the whole hole in the same functional, plus one constant for each method, which puts crystalline ZnO's highest peak at 537.6 eV, the median of seven published spectra, which span 1.1 eV. Lines are Gaussians, 1 eV wide at half height, and there are no vibrations or excitations of a second electron. Everything is for 528 to 548 eV. The edge is where the cross-section first reaches 0.25 Mb, the mean energy is weighted by it, and a peak is a maximum that stands out by 3% of the highest. An initial-state shift is the depth of r²SCAN's 1s level with no hole, less the mean in the perfect cell. For that, the levels of the half of the atoms that lie furthest from the defect are aligned with the perfect cell's. The O is the hydroxyl's, or at a vacancy the one within 4 Å whose level the vacancy changes most, up or down. It's compared with the O at the same site of the perfect film. A film's spectrum would be the mean over all its O. The initial-state shifts aren't corrected for the charged defect's periodic images or background. In, Ga and Zn count as bonded to O within 2.65, 2.35 and 2.5 Å, and to H within 2.45, 2.2 and 2.25, and H to O within 1.3.", "film's_making": "The film is modelled by 8 cubic, periodic and stoichiometric cells of 174 atoms, with no surface and no hydrogen of their own. A learned potential cooled each from a melt, at 10 K/ps from 1,900 to 700 K, at no pressure. r²SCAN relaxed the cells to zero pressure, though a cube keeps a shear stress of about 1 GPa, and aged them: it put a vacancy (neutral, and +2) or a proton at each O, or a hydride beside each metal atom, relaxed, undid that and relaxed again, and kept any form that was over 0.04 eV lower with no O–O or metal–metal bond. A wider search can still find lower ones. A sputtered or ALD film isn't made so, and its structure may differ.", "known_errors": "At three sites in r²SCAN with a whole hole, a 3×3×3 mesh in place of the four k-points changed the cross-section by 1% on average, and moved the edge and peaks by at most 0.1 eV, though a faint peak can come or go. No larger cell was tried, and no second code has repeated a spectrum.", "lab_check": "Six measured peaks of crystalline β-Ga₂O₃, In₂O₃ and Mg(OH)₂ were compared with our nearest ones. On the scale that we had fixed beforehand, from the highest peaks of ZnO and MgO, r²SCAN's with a whole hole were 1.0 eV off on average, or 30% of the peaks' spacing, which misses our bar of 15%. That matched different peaks of MgO, so after seeing the spectra we set the scale here on ZnO alone. On it the miss is 0.5 eV (15%) with a whole hole in either functional, which is no fresh test. Half a hole does as well on the oxides, but gives no separate first peak in the hydroxide. The heights weren't checked, and we found no measured spectrum of a film like these or of a defect.", "series": "O K edges: oxygen vacancies in amorphous In–Ga–Zn oxide (In:Ga:Zn = 2:3:1)", "cell": {"name": "cell 2, site 93", "atoms_with_no_defect": "In24 Ga36 Zn12 O102", "side_Å": 12.98, "film's_density_g/cm³": 5.81}, "charge": "+2", "metals_about_the_vacant_site_in_the_perfect_film": "InGa2", "atoms_within_4_Å_of_the_defect_or_described_below,_by_their_numbers_in_this_cell,_xyz_in_Å": "the vacant site: 0.00 0.00 0.00; O 90: 0.12 0.34 -1.72; Ga 47: -0.19 -0.29 2.22; In 9: -0.43 2.11 -0.81; Ga 49: -0.82 -1.24 -1.84; O 158: 1.14 -1.46 1.68; O 86: -1.69 0.75 1.83; O 110: -2.28 -1.19 -0.74; O 130: -0.17 -2.81 -1.17; O 93: 1.07 0.91 2.82; O 118: -2.49 1.88 -0.83; O 98: 3.30 0.03 0.37; O 164: -0.17 3.19 0.98; O 138: 1.75 2.66 -1.25; Ga 26: 2.71 -0.45 2.06; Zn 66: -1.58 -3.10 0.21; Ga 40: -3.40 0.27 -0.88; In 17: 1.64 1.23 -2.89; Zn 61: 3.21 1.80 -0.13; O 171: 2.71 -2.51 -0.50; Zn 60: 1.21 2.76 2.35; O 141: -1.07 -1.19 3.57; Ga 53: 2.25 -3.05 1.27", "O": "atom 86", "is": "the most changed O within 4 Å", "neighbours_(and_how_many_O_each_metal_has)": "Ga at 1.87 Å (4 O), In at 2.15 Å (5 O), In at 2.18 Å (6 O)", "from_the_defect_Å": 2.6, "in_the_perfect_film": "Ga at 1.96 Å (5 O), In at 2.05 Å (5 O), In at 2.09 Å (6 O)", "moved_from_there_Å": 0.23, "initial-state_shift_in_r²SCAN_eV": 0.17, "of_which_the_change_from_the_perfect_film_eV": 0.84, "absorption_in_the_perfect_film": {"cross-section_in_Mb_at_every_0.5_eV_from_528_eV": {"r²SCAN, whole hole": "0.00 0.00 0.00 0.00 0.01 0.05 0.13 0.30 0.60 0.81 0.73 0.59 0.57 0.56 0.53 0.54 0.60 0.72 0.87 0.88 0.77 0.69 0.67 0.76 0.80 0.71 0.59 0.49 0.40 0.37 0.35 0.31 0.30 0.33 0.36 0.38 0.40 0.38 0.35 0.34 0.36", "r²SCAN, half a hole": "0.00 0.00 0.00 0.01 0.04 0.08 0.16 0.33 0.61 0.81 0.76 0.66 0.61 0.57 0.54 0.57 0.62 0.78 0.94 1.01 0.92 0.77 0.79 0.91 0.97 0.91 0.79 0.65 0.57 0.51 0.42 0.38 0.40 0.41 0.42 0.45 0.46 0.41 0.40 0.40 0.40", "LAK, whole hole": "0.00 0.00 0.00 0.00 0.01 0.05 0.14 0.30 0.59 0.79 0.72 0.59 0.56 0.56 0.53 0.53 0.60 0.73 0.85 0.83 0.74 0.65 0.63 0.72 0.74 0.67 0.57 0.48 0.39 0.36 0.34 0.30 0.29 0.32 0.35 0.38 0.40 0.37 0.34 0.34 0.36"}, "peaks_in_eV_(and_Mb)": {"r²SCAN, whole hole": "532.6 (0.82), 537.2 (0.90), 539.8 (0.80), 546.1 (0.40)", "r²SCAN, half a hole": "532.6 (0.81), 537.5 (1.01), 540.0 (0.97), 545.8 (0.47)", "LAK, whole hole": "532.6 (0.79), 537.1 (0.86), 539.8 (0.75), 546.0 (0.40)"}, "edge_eV": {"r²SCAN, whole hole": 531.38, "r²SCAN, half a hole": 531.3, "LAK, whole hole": 531.37}, "mean_energy_eV": {"r²SCAN, whole hole": 538.61, "r²SCAN, half a hole": 538.84, "LAK, whole hole": 538.59}}, "absorption_with_the_defect": {"cross-section_in_Mb_at_every_0.5_eV_from_528_eV": {"r²SCAN, whole hole": "0.00 0.00 0.00 0.00 0.00 0.02 0.07 0.24 0.67 1.30 1.31 0.80 0.51 0.44 0.45 0.46 0.46 0.52 0.67 0.81 0.83 0.80 0.73 0.70 0.72 0.60 0.48 0.42 0.36 0.32 0.30 0.33 0.37 0.37 0.36 0.37 0.36 0.35 0.35 0.34 0.35", "r²SCAN, half a hole": "0.00 0.00 0.00 0.00 0.01 0.04 0.11 0.24 0.59 1.15 1.32 1.06 0.79 0.62 0.51 0.48 0.51 0.59 0.73 0.88 0.98 0.94 0.83 0.89 0.90 0.77 0.66 0.54 0.45 0.40 0.40 0.45 0.44 0.43 0.43 0.41 0.41 0.41 0.39 0.38 0.41", "LAK, whole hole": "0.00 0.00 0.00 0.00 0.00 0.03 0.10 0.30 0.76 1.27 1.17 0.73 0.51 0.44 0.45 0.46 0.45 0.51 0.67 0.80 0.81 0.76 0.68 0.66 0.68 0.59 0.47 0.41 0.35 0.31 0.30 0.32 0.36 0.36 0.35 0.36 0.36 0.35 0.34 0.33 0.34"}, "peaks_in_eV_(and_Mb)": {"r²SCAN, whole hole": "532.7 (1.42), 537.8 (0.83)", "r²SCAN, half a hole": "532.9 (1.34), 538.1 (0.99), 539.8 (0.92), 543.7 (0.45)", "LAK, whole hole": "532.6 (1.31), 537.7 (0.82)"}, "edge_eV": {"r²SCAN, whole hole": 531.52, "r²SCAN, half a hole": 531.53, "LAK, whole hole": 531.4}, "mean_energy_eV": {"r²SCAN, whole hole": 538.32, "r²SCAN, half a hole": 538.51, "LAK, whole hole": 538.28}}, "change_from_the_perfect_film_eV": {"edge": {"r²SCAN, whole hole": 0.14, "r²SCAN, half a hole": 0.24, "LAK, whole hole": 0.03}, "mean energy": {"r²SCAN, whole hole": -0.29, "r²SCAN, half a hole": -0.33, "LAK, whole hole": -0.31}}, "run_times": ["r²SCAN ground state, with core levels and field gradients, in VASP, 2 runs (173 to 174 atoms): 697 to 731 s each on 16 vCPUs (AMD EPYC).", "r²SCAN single point with a core hole, and its absorption at that density, in VASP, 2 runs (173 to 174 atoms): 1,915 to 2,275 s each on 16 vCPUs (AMD EPYC).", "r²SCAN single point with half a core hole, and its absorption at that density, in VASP, 2 runs (173 to 174 atoms): 2,461 to 2,910 s each on 16 vCPUs (AMD EPYC, Intel Xeon).", "LAK single point with a core hole, and its absorption at that density, in VASP, 2 runs (173 to 174 atoms): 1,592 to 2,763 s each on 16 vCPUs (AMD EPYC).", "LAK ground state, with core levels and field gradients, in VASP, 2 runs (173 to 174 atoms): 788 to 854 s each on 16 vCPUs (AMD EPYC, Intel Xeon)."]}